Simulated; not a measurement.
{"formula": "Sr2CaWO6", "space_group": "P2_1/c", "property": "surface energy and band edges", "of": {"face": "(1 0 -1)", "termination": "O, with O at 0.49 Å beneath it as cut"}, "method": {"name": "r²SCAN on a slab, with HSE06 for the band edges that are marked so", "program": "dft", "known_error": "In our tests on ten faces, ionisation energies were on average 0.4 eV off in HSE06 and 0.8 in r²SCAN, and up to 1.1 and 1.7 too low (MgO), and seven faces' affinities 0.3 and 0.4 eV off on average, and up to 0.9 and 1.2; the surface energy is untested."}, "notes": ["The band edges are the crystal's own, and leave out the face's states in the gap.", "The cut isn't flat, but goes round some atoms.", "The cut breaks 16.6 Sr–O (2.50 to 2.87 Å) and 8.3 Ca–O (2.29 to 2.31 Å) bonds per nm², for the two new faces together.", "The slab is bare and stoichiometric. A learned potential (PET-OMat) chose its cut and starting positions, from which r²SCAN relaxed it, with its middle held. A reconstruction may have been missed.", "The values leave out spin–orbit coupling.", "The remaining notes are on the crystal's structure and ground state.", "In a wide-gap oxide of Ti, V, Nb, Ta, Mo or W, the gap in r²SCAN is typically 0 to 15% below the measured edge of absorption, by our tests."], "values": {"surface_energy_J_per_m2": 1.24, "ionisation_energy_eV": 6.04, "electron_affinity_eV": 2.45, "ionisation_energy_hse06_eV": 6.78, "electron_affinity_hse06_eV": 2.13, "gap_at_face_eV": 3.17, "filled_surface_states_above_valence_top_eV": 0.43, "tensile_surface_stress_averaged_over_directions_N_per_m": 0.4, "outer_atoms_move_out_from_slab_middle_A": {"O": -0.26}}, "structure": {"cell": {"a": 5.759, "b": 5.876, "c": 10.026, "beta": 125.22}, "sites": [["Sr", "4e", 0.2391, 0.0426, 0.7485], ["Ca", "2a", 0, 0, 0], ["W", "2d", 0.5, 0, 0.5], ["O", "4e", 0.1918, 0.1874, 0.4602], ["O", "4e", 0.2691, 0.7325, 0.4524], ["O", "4e", 0.3557, 0.0271, 0.2733]], "relaxed_in": "r²SCAN", "starting_structure": "a measured one from the Crystallography Open Database", "slab": {"atoms": 60, "thickness_A": 17.3, "surface_cell": {"a": 5.88, "b": 8.19, "gamma": 90.0}}}, "ground_state": {"method": "r²SCAN", "program": "dft", "energy_above_hull_meV_per_atom": 0, "magnetic_order": "none"}, "notes_on_the_results": {"notes": ["Another cut of this face gives 1.2 J/m²."]}, "run_times": {"this_property": ["The learned potential PET-OMat, first guess at the structure, which DFT may not use (20 atoms): 10 s on 4 vCPUs (Intel Xeon).", "The learned potential PET-OMat, screening and relaxations of candidate slabs, 3 runs (at most 128 atoms): from 3.6 min (1 face) to 17 min (14 faces) on 16 vCPUs (AMD EPYC), summing to 24 min.", "r²SCAN relaxation in a fixed cell, 7 runs (cell with vacuum): from 31 s (40 atoms, 6 k-points, 8 steps) to 51 s (60 atoms, 6 k-points, 8 steps) on 16 vCPUs (AMD EPYC), summing to 4.9 min.", "r²SCAN single point, 9 runs (cell with vacuum): from 23 s (40 atoms, 9 k-points) to 50 s (60 atoms, 16 k-points) on 16 vCPUs (AMD EPYC), summing to 4.8 min.", "r²SCAN single point, 5 runs: from 17 s (20 atoms, 60 k-points) to 57 s (40 atoms, 6 k-points, cell with vacuum) on 4 vCPUs (AMD EPYC), summing to 2.8 min.", "r²SCAN single point with band energies, 3 runs (60 atoms, cell with vacuum): from 83 s (12 k-points, bands at 22 k-points) to 2.0 min (16 k-points, bands at 38 k-points) on 16 vCPUs (AMD EPYC), summing to 4.8 min.", "r²SCAN single point with band energies, 2 runs (20 atoms, 24 k-points, bands at 1 k-point): 14 s each on 4 vCPUs (AMD EPYC).", "HSE06 single point with band energies (20 atoms, 24 k-points, bands at 5 k-points): 25 s on 16 vCPUs (AMD EPYC).", "HSE06 single point, 3 runs (40 atoms, cell with vacuum): from 10 min to 13 min (both of those: 6 k-points) on 16 vCPUs (AMD EPYC), summing to 34 min.", "Together these used 20 vCPU-hours.", "These runs were for 4 cuts of its faces together."]}}